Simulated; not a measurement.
{"formula": "Er5Pt4", "space_group": "Pnma", "property": "relaxed structure and formation energy", "method": {"name": "r²SCAN", "program": "our DFT code", "known_error": "On compounds of trivalent lanthanides with 4f in the core in our tests, it missed measured volumes by 1.5% and five formation enthalpies by 0.1 eV per atom on average. Its competing phases and elements may have used any of our builds. Put on one zero, their energies agreed within 0.13 meV per atom in nine of ten, but about one magnetic run in fifty ended in another state."}, "notes": ["A learned potential took the relaxation's first steps, and DFT finished it. No distortion of lower symmetry was looked for, except any that an order of spins or orbitals brings, so the crystal may be unstable against one.", "The values with spin–orbit coupling rest on a further run, with no atom moved. All the others leave it out. In our tests on six compounds, our DFT code and VASP differed by 0.01 eV per atom on average in the coupling's effect on the formation energy. The coupling's change in the states at the Fermi level is from a coarse mesh of k-points, which in our tests left it up to 0.06 per eV per atom off.", "The hull is built from a list of measured and predicted phases of these elements, in the same method. Most of those were relaxed by a learned potential and then loosely by DFT, which in a few left the potential's cell as it was.", "The states at the Fermi level are averaged over about 0.1 eV.", "A label such as Er1 counts that element's sites, in the structure's order.", "Our list of phases has no other structure of this formula, so none was compared.", "Er is calculated as trivalent, with its 4f electrons held in the core, so their moment and levels are left out. Its PAW file is pslibrary's, regenerated with an added f projector that was set by agreement with VASP.", "Its values with spin–orbit coupling are our DFT code's without it, plus the changes that VASP finds in r²SCAN, since our DFT code can't add it with our PAW files that hold 4f electrons in the core."], "values": {"formation_energy_eV_per_atom": -1.305, "energy_above_hull_meV_per_atom": 3, "band_gap_eV": 0.0, "states_at_fermi_level_per_eV_per_atom": 0.62, "unenhanced_sommerfeld_coefficient_mJ_per_K2_per_mol_of_atoms": 1.47, "density_g_per_cm3": 13.5, "volume_Å3_per_atom": 22.1, "magnetic_order_without_4f_moments": "none", "formation_energy_with_spin_orbit_eV_per_atom": -1.29, "band_gap_with_spin_orbit_eV": 0.0, "states_at_fermi_level_with_spin_orbit_per_eV_per_atom": 0.65, "dimensions_of_bonding": 3, "is_polar": false, "nearest_neighbours_Å": {"Pt–Pt": 2.77, "Er–Pt": 2.78}, "neighbours": {"Er1": "6 Pt at 2.78 to 3.14 Å and 8 Er (4 at 3.38, 2 at 3.49 and 2 at 3.51 Å)", "Er2": "7 Pt at 2.92 to 3.28 Å and 4 Er (2 at 3.49, 1 at 3.51 and 1 at 3.66 Å)", "Er3": "6 Pt at 2.79 to 2.96 Å and 5 Er at 3.38 to 3.67 Å", "Pt1": "1 Pt at 2.77 Å and 8 Er at 2.85 to 3.17 Å", "Pt2": "1 Pt at 2.77 Å and 8 Er at 2.78 to 3.28 Å", "Pt3": "8 Er at 2.79 to 3.21 Å and 1 Pt at 3.04 Å"}, "lowest_mixture_of_other_formulas": [{"formula": "ErPt", "space_group": "Pnma", "share_of_atoms": 0.556, "formation_energy_eV_per_atom": -1.426, "structure_is_from": "the Materials Project"}, {"formula": "Er5Pt3", "space_group": "P4/ncc", "share_of_atoms": 0.444, "formation_energy_eV_per_atom": -1.161, "structure_is_from": "Alexandria"}], "energy_above_that_mixture_meV_per_atom": 3}, "structure": {"cell": {"a": 7.397, "b": 14.379, "c": 7.48}, "sites": [["Er", "4c", 0.184, 0.25, 0.0106], ["Er", "8d", 0.0002, 0.0928, 0.3196], ["Er", "8d", 0.1548, 0.6224, 0.1661], ["Pt", "4c", 0.049, 0.25, 0.6131], ["Pt", "4c", 0.3191, 0.25, 0.357], ["Pt", "8d", 0.1859, 0.0411, 0.966]], "relaxed_in": "r²SCAN", "before_relaxation": {"source": "a calculated one from the Materials Project", "space_group": "Pnma", "cell": {"a": 7.404, "b": 14.388, "c": 7.485}, "sites": [["Er", "4c", 0.1875, 0.25, 0.011], ["Er", "8d", 0.0032, 0.093, 0.3203], ["Er", "8d", 0.1511, 0.6226, 0.1676], ["Pt", "4c", 0.053, 0.25, 0.611], ["Pt", "4c", 0.3246, 0.25, 0.3569], ["Pt", "8d", 0.1873, 0.0408, 0.9669]]}}, "notes_on_the_results": {"notes": ["The formation energy is relative to hcp Er (with weak ferromagnetic 5d moments in r²SCAN; another order or stacking of that metal may lie slightly lower) and fcc Pt.", "The relaxed crystal is itself among the listed phases, one from the Materials Project, and the Materials Project or the COD lists a sample in its space group.", "Formation energies here have false steps from one lanthanide to the next. The energy above the hull mostly cancels these steps. These calculations overstate the lanthanides' contraction.", "No lower state came from starting with parallel spins.", "In r²SCAN the crystal came out without moments, but a metal with much Er can have a lower state with weak 5d moments, as the element has. Its formation energy, and any height above the hull, would then be slightly too high."]}, "run_times": {"relaxation_and_ground_state": ["The learned potential PET-OMat, first guess at the structure, which DFT may not use (36 atoms): 11 s on 4 vCPUs (AMD EPYC).", "Our DFT code, r²SCAN single point, 5 runs (36 atoms): from 14 s (48 k-points, light settings) to 40 s (48 k-points, spin-polarised, light settings) on 16 vCPUs, summing to 2.4 min.", "Our DFT code, r²SCAN relaxation (36 atoms, 48 k-points, 6 steps): 31 s on 16 vCPUs (AMD EPYC).", "Our DFT code, r²SCAN single point with band energies (36 atoms, 64 k-points, bands at 84 k-points): 60 s on 16 vCPUs (Intel Xeon)."]}}